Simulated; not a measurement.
{"material": "amorphous Lu₀.₉Si₀.₁O₁.₅₅ on 4H-SiC", "family": "amorphous insulators on GaN and silicon carbide", "design": {"channel": "4H-SiC", "host": "Lu", "guest": "Si", "share": 0.1, "nitrogen": 0}, "what": "one cell of amorphous Lu₀.₉Si₀.₁O₁.₅₅", "formula": "Lu36O62Si4", "method": "Quenched from the melt with the learned potential PET-MAD, which also gave the vibrations, and relaxed with its cell in r²SCAN (our DFT code). The gap with vibrations is from one snapshot, so its difference from the gap at rest is noisy. A gap is at Γ. It passes over one filled level for every 20 anions, and up to as many empty ones that are spread over fewer than ten atoms. The optical permittivity is from r²SCAN in VASP.", "check_against_measurements": {"summary": "Barriers for holes were compared with 18 photoemission values from three groups, mostly of simple oxides on GaN. A change of insulator within one group's values was 0.63 eV off, against 1.03 eV for predicting no change, but among the metal oxides alone it was hardly better than predicting no change. Barriers for electrons failed the same check (1.6 eV off, no better than no change), and oxynitrides, the interface's own dipole and the other properties are unchecked.", "properties": {"barrier for holes": {"bar": "missed, with an error in a change of 0.63 eV, where 0.5 was allowed and predicting no change gives 1.03", "least_change_taken_as_resolved": "0.65 eV"}}, "failed": {"barrier for electrons": "an error in a change of 1.63 eV, against a bar of 0.50 and 1.60 for predicting no change"}}, "known_limit": "Against 12 measured cases on GaN and SiC, ten of this method's conduction edges were within about 0.8 eV, as often high as low. MgO's was about 3 eV too low, and that of an oxide of Al and Ti 1.5 eV too high. So a change in the barrier for electrons between insulators was no better than predicting none.", "caveats": ["By our own rule, a cell is partly crystallised if its cations' strongest Bragg peak is over half a perfect crystal's. Glassy ones have 0.15 to 0.4 of it, and some lie between.", "The hybrid's gaps of these glasses can miss those of real films by about 2 eV either way. Silica's is 9.9 eV against a measured 8.9 (Afanas'ev and Stesmans, 2000), and MgO's barriers on GaN are 2.3 eV for holes and 0.1 for electrons, against a measured 1.2 and 2.8 (Supardan and colleagues, 2019)."], "quench_ps": 14.4, "partly_crystallised": false, "density_g_cm3": 8.754, "optical_permittivity_zz": 3.574, "gap_ev": {"r2scan": 3.899, "hse06": 5.032, "dielectric_dependent_pbe0": 6.046, "dielectric_dependent_pbe0_with_vibrations": 5.857}, "cations": {"Lu": {"anions_around": 6.444, "median_bond_angstrom": 2.253}, "Si": {"anions_around": 4.0, "median_bond_angstrom": 1.632}}, "largest_force_left_ev_angstrom": 0.038, "structure_from_learned_potential": {"lattice_angstrom": [[11.193, 0.0, 0.0], [0.0, 11.193, 0.0], [0.0, 0.0, 11.193]], "sites_fractional": [["Si", 0.1362, 0.9767, 0.8719], ["O", 0.7034, 0.6397, 0.1046], ["Lu", 0.4301, 0.3945, 0.6428], ["O", 0.778, 0.5101, 0.4537], ["Lu", 0.5958, 0.8965, 0.6949], ["O", 0.0522, 0.874, 0.8113], ["O", 0.1172, 0.4639, 0.9619], ["O", 0.2591, 0.4239, 0.2761], ["O", 0.0231, 0.8264, 0.1129], ["Lu", 0.3799, 0.7345, 0.4832], ["Lu", 0.0991, 0.5046, 0.7679], ["Lu", 0.5654, 0.2761, 0.0924], ["O", 0.301, 0.2715, 0.5111], ["O", 0.9174, 0.9013, 0.6144], ["Lu", 0.6073, 0.6124, 0.7076], ["O", 0.3948, 0.5102, 0.5029], ["O", 0.0899, 0.1094, 0.5172], ["Lu", 0.5882, 0.9088, 0.9783], ["Lu", 0.8671, 0.7959, 0.7764], ["O", 0.4766, 0.0926, 0.0669], ["O", 0.9072, 0.2822, 0.9927], ["O", 0.8546, 0.7191, 0.2857], ["Lu", 0.5691, 0.5816, 0.9887], ["Si", 0.5549, 0.9995, 0.4645], ["Lu", 0.0561, 0.7263, 0.3173], ["O", 0.0525, 0.0557, 0.9655], ["Lu", 0.2156, 0.9861, 0.4315], ["Lu", 0.1128, 0.7211, 0.9765], ["O", 0.415, 0.0669, 0.4659], ["O", 0.8982, 0.4168, 0.7783], ["O", 0.7114, 0.5559, 0.8505], ["O", 0.0391, 0.5136, 0.3587], ["O", 0.5417, 0.8593, 0.4898], ["O", 0.972, 0.7105, 0.4872], ["Lu", 0.8405, 0.7726, 0.1034], ["Lu", 0.8849, 0.2737, 0.1859], ["O", 0.6363, 0.0471, 0.5726], ["Lu", 0.7595, 0.5478, 0.2632], ["Lu", 0.7559, 0.0456, 0.2494], ["Lu", 0.0989, 0.7764, 0.6233], ["Lu", 0.353, 0.7128, 0.1757], ["O", 0.9773, 0.6355, 0.6988], ["Lu", 0.8107, 0.7976, 0.4787], ["O", 0.897, 0.4702, 0.1569], ["O", 0.5653, 0.7443, 0.8794], ["Lu", 0.9445, 0.5297, 0.533], ["Lu", 0.2695, 0.2529, 0.1875], ["Lu", 0.087, 0.2573, 0.9538], ["Lu", 0.3701, 0.7645, 0.8369], ["O", 0.6749, 0.4048, 0.0068], ["O", 0.4588, 0.732, 0.6686], ["O", 0.9245, 0.6782, 0.949], ["O", 0.4777, 0.495, 0.8155], ["O", 0.6389, 0.3935, 0.2836], ["O", 0.246, 0.0723, 0.2391], ["O", 0.7451, 0.9335, 0.0884], ["O", 0.3627, 0.6355, 0.9894], ["O", 0.6241, 0.4269, 0.6436], ["O", 0.427, 0.2394, 0.3009], ["O", 0.8167, 0.2063, 0.3615], ["O", 0.2631, 0.367, 0.7602], ["O", 0.7244, 0.1794, 0.1076], ["Lu", 0.3842, 0.1167, 0.9018], ["Lu", 0.161, 0.2256, 0.6468], ["O", 0.7233, 0.753, 0.6496], ["Lu", 0.9019, 0.0774, 0.5169], ["O", 0.8561, 0.2615, 0.5965], ["O", 0.7419, 0.9335, 0.8436], ["Si", 0.8852, 0.2769, 0.7386], ["Si", 0.4159, 0.2126, 0.4427], ["O", 0.276, 0.2527, 0.9999], ["O", 0.1655, 0.6523, 0.159], ["O", 0.9239, 0.0857, 0.1607], ["O", 0.462, 0.6375, 0.3038], ["O", 0.4416, 0.4278, 0.1048], ["O", 0.2559, 0.871, 0.5725], ["O", 0.4686, 0.9582, 0.8286], ["O", 0.0841, 0.2821, 0.1583], ["O", 0.3253, 0.8488, 0.3192], ["O", 0.5257, 0.2747, 0.5086], ["Lu", 0.8518, 0.489, 0.9628], ["Lu", 0.2078, 0.4756, 0.4526], ["O", 0.201, 0.6669, 0.7928], ["O", 0.0147, 0.2185, 0.7697], ["O", 0.2317, 0.8921, 0.9479], ["O", 0.8173, 0.9594, 0.3988], ["Lu", 0.4224, 0.989, 0.2211], ["O", 0.7764, 0.2099, 0.8097], ["Lu", 0.0805, 0.9938, 0.167], ["Lu", 0.8345, 0.0942, 0.971], ["Lu", 0.4576, 0.4549, 0.3049], ["Lu", 0.649, 0.3591, 0.8224], ["O", 0.5003, 0.2612, 0.884], ["O", 0.0923, 0.4129, 0.5942], ["O", 0.2122, 0.0787, 0.797], ["O", 0.0718, 0.9127, 0.3413], ["Lu", 0.0929, 0.4771, 0.1791], ["O", 0.5806, 0.0279, 0.3248], ["O", 0.1967, 0.662, 0.4745], ["Lu", 0.3351, 0.4375, 0.935], ["Lu", 0.709, 0.3309, 0.4717], ["O", 0.4634, 0.8473, 0.1061]]}, "structure_after_r2scan": {"lattice_angstrom": [[11.495, -0.026, 0.123], [-0.026, 10.987, -0.051], [0.123, -0.051, 11.121]], "sites_fractional": [["Si", 0.1352, 0.975, 0.8693], ["O", 0.7146, 0.618, 0.0964], ["Lu", 0.4218, 0.3844, 0.6533], ["O", 0.7783, 0.5131, 0.4587], ["Lu", 0.5968, 0.8969, 0.6956], ["O", 0.0574, 0.8717, 0.802], ["O", 0.113, 0.4679, 0.9706], ["O", 0.2589, 0.4262, 0.2801], ["O", 0.0117, 0.8212, 0.1191], ["Lu", 0.3756, 0.7411, 0.4916], ["Lu", 0.1004, 0.5069, 0.7694], ["Lu", 0.5784, 0.2766, 0.1338], ["O", 0.2995, 0.2556, 0.5088], ["O", 0.9122, 0.9051, 0.6154], ["Lu", 0.604, 0.6095, 0.7139], ["O", 0.3826, 0.5145, 0.5085], ["O", 0.0839, 0.1066, 0.5161], ["Lu", 0.5888, 0.9151, 0.9788], ["Lu", 0.8679, 0.7983, 0.7761], ["O", 0.4898, 0.1098, 0.052], ["O", 0.9133, 0.2812, 0.9975], ["O", 0.8393, 0.7229, 0.2839], ["Lu", 0.5672, 0.5684, 0.9949], ["Si", 0.5598, 0.9963, 0.462], ["Lu", 0.0427, 0.7277, 0.3077], ["O", 0.0495, 0.0543, 0.9623], ["Lu", 0.2233, 0.9965, 0.4259], ["Lu", 0.1048, 0.7154, 0.9784], ["O", 0.426, 0.0629, 0.4698], ["O", 0.9161, 0.4239, 0.7861], ["O", 0.7062, 0.5378, 0.848], ["O", 0.0362, 0.5122, 0.3609], ["O", 0.551, 0.8537, 0.4924], ["O", 0.9598, 0.7117, 0.4795], ["Lu", 0.8339, 0.7693, 0.0982], ["Lu", 0.9022, 0.268, 0.1946], ["O", 0.6413, 0.0492, 0.5668], ["Lu", 0.7624, 0.5437, 0.2668], ["Lu", 0.7631, 0.0417, 0.2539], ["Lu", 0.0842, 0.7989, 0.5995], ["Lu", 0.3504, 0.7212, 0.1847], ["O", 0.9989, 0.6474, 0.6923], ["Lu", 0.8009, 0.7963, 0.478], ["O", 0.9004, 0.4668, 0.1627], ["O", 0.5701, 0.7398, 0.8877], ["Lu", 0.9431, 0.5273, 0.536], ["Lu", 0.2833, 0.2619, 0.1729], ["Lu", 0.091, 0.2591, 0.949], ["Lu", 0.3773, 0.7639, 0.8551], ["O", 0.656, 0.3845, 0.0017], ["O", 0.4589, 0.7362, 0.6774], ["O", 0.9203, 0.6752, 0.9428], ["O", 0.4716, 0.4887, 0.8234], ["O", 0.6314, 0.3977, 0.2902], ["O", 0.2506, 0.0753, 0.2265], ["O", 0.7428, 0.9337, 0.0886], ["O", 0.3821, 0.6342, 0.0098], ["O", 0.6172, 0.4257, 0.6426], ["O", 0.4282, 0.225, 0.2951], ["O", 0.8173, 0.2095, 0.3672], ["O", 0.2493, 0.3718, 0.7607], ["O", 0.7378, 0.1835, 0.1203], ["Lu", 0.3857, 0.1225, 0.8844], ["Lu", 0.1579, 0.2244, 0.6457], ["O", 0.7246, 0.7498, 0.6564], ["Lu", 0.9003, 0.0846, 0.5216], ["O", 0.8532, 0.2776, 0.6011], ["O", 0.7441, 0.9381, 0.8442], ["Si", 0.8882, 0.2846, 0.7429], ["Si", 0.4175, 0.2087, 0.4406], ["O", 0.2779, 0.2584, 0.9834], ["O", 0.1666, 0.6554, 0.1586], ["O", 0.9308, 0.0779, 0.1654], ["O", 0.4599, 0.6411, 0.3048], ["O", 0.4328, 0.4077, 0.1099], ["O", 0.2532, 0.88, 0.57], ["O", 0.4691, 0.9534, 0.8315], ["O", 0.0952, 0.2778, 0.1542], ["O", 0.3438, 0.8643, 0.3265], ["O", 0.5184, 0.2907, 0.4931], ["Lu", 0.8397, 0.4809, 0.9674], ["Lu", 0.203, 0.4846, 0.4549], ["O", 0.223, 0.6423, 0.8325], ["O", 0.0084, 0.2111, 0.7655], ["O", 0.2204, 0.8907, 0.954], ["O", 0.8314, 0.9594, 0.4], ["Lu", 0.4267, 0.0037, 0.2162], ["O", 0.7802, 0.2184, 0.8158], ["Lu", 0.0876, 0.9918, 0.1603], ["Lu", 0.8381, 0.0968, 0.973], ["Lu", 0.451, 0.4583, 0.322], ["Lu", 0.6317, 0.3404, 0.8156], ["O", 0.4798, 0.2376, 0.776], ["O", 0.0904, 0.4105, 0.5925], ["O", 0.2116, 0.0787, 0.7958], ["O", 0.0894, 0.9083, 0.3382], ["Lu", 0.0955, 0.4745, 0.1806], ["O", 0.5871, 0.0227, 0.3206], ["O", 0.1915, 0.6744, 0.4622], ["Lu", 0.3187, 0.4594, 0.9369], ["Lu", 0.7038, 0.3352, 0.4794], ["O", 0.4534, 0.8578, 0.0974]]}, "run_times": ["r²SCAN and HSE06 on the channel's crystal in our DFT code (8 atoms): 8 s on 16 vCPUs (Intel Xeon).", "melt, quench and vibrations of the glass with PET-MAD, 6 runs (102 atoms): 2,100 to 2,197 s each on 4 vCPUs (AMD EPYC).", "r²SCAN relaxation of the glass in our DFT code, 6 runs (102 atoms): 210 to 1,377 s each on 16 vCPUs (AMD EPYC, Intel Xeon).", "levels of the glass in our DFT code, once with HSE06 and twice with dielectric-dependent PBE0, 6 runs (102 atoms): 785 to 1,165 s each on 16 vCPUs (AMD EPYC, Intel Xeon).", "melt and quench of the insulator on the channel with PET-MAD, 10 runs (277 atoms): 814 to 1,359 s each on 16 vCPUs (AMD EPYC, Intel Xeon).", "r²SCAN relaxation of the stack in our DFT code, 10 runs (373 atoms): 285 to 1,320 s each on 16 vCPUs (Intel Xeon)."]}